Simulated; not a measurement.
{"formula": "C18H16MnN5O4", "space_group": "P-1", "property": "orbital make-up of the electronic states", "method": {"name": "r²SCAN+rVV10, with Löwdin's projections of the states", "program": "our DFT code", "known_error": "In our tests on 61 crystals, our DFT code and VASP agreed within 0.05 eV on a centre and 1 point on a share nine times in ten, but another choice of orbitals often changes a share by 10 to 60% of itself, and typically moves a centre by 0.1 eV, or by 0.3 for an early metal's d and 0.7 for a metal's p."}, "notes": ["Our DFT code projects the states on free atoms' orbitals, made orthogonal by Löwdin's method, and our own script averages over energy, so counts and shares are approximate.", "A shell's centre is the mean energy of the middle 80% of its filled states, over all its element's atoms, and its marks are the means around their 10% and 90% points. Its count includes its share of the bonds, so a formally empty shell has one too.", "What a shell has below the lowest energy that is counted, as in the 2s bands of N, O and F, is left out, so its count can be short.", "Energies are from the valence-band top, and states are counted down to −12 eV. A shell may have gaps between its marks, so its centre is a mean and needn't be a level. Weight in a distant band can pull a mark far out, and the centre too.", "The shares of the highest filled and the lowest empty state are means over any states that are degenerate with them. Those within 0.3 eV can differ, since a flatter band nearby can outweigh that state.", "The rest of the states lies in shells that aren't named, such as most elements' outer s, or in no orbital, as between the atoms. Most metals' empty p shells aren't projected on, so their neighbours' counts and shares take in part of that weight.", "The remaining notes are on the crystal's structure and ground state.", "r²SCAN makes azides too stable beside N₂. So an azide can seem stable though the real one would release energy by giving off N₂.", "Without a U, the gap in r²SCAN+rVV10 of a compound with moments on an open d shell can be several times too narrow.", "r²SCAN+rVV10 can choose the wrong magnetic order, or give one to a crystal that really has none."], "values": {"filled_shells": {"Mn 3d": {"electrons_per_atom": 5.0, "centre_eV": -3.24, "lower_mark_eV": -6.5, "upper_mark_eV": -0.8}, "C 2p": {"electrons_per_atom": 2.7, "centre_eV": -5.8, "lower_mark_eV": -9.9, "upper_mark_eV": -2.0}, "O 2p": {"electrons_per_atom": 4.4, "centre_eV": -5.13, "lower_mark_eV": -9.1, "upper_mark_eV": -1.8}, "N 2p": {"electrons_per_atom": 3.3, "centre_eV": -4.78, "lower_mark_eV": -8.0, "upper_mark_eV": -0.7}, "H 1s": {"electrons_per_atom": 0.7, "centre_eV": -6.27, "lower_mark_eV": -9.9, "upper_mark_eV": -3.3}}, "shares_within_0.3_eV_of_the_valence_band_top_percent": {"N 2p": 52, "Mn 3d": 34, "O 2p": 5, "C 2p": 3, "the rest": 6}, "shares_within_0.3_eV_of_the_conduction_band_bottom_percent": {"Mn 3d": 50, "C 2p": 22, "O 2p": 12, "N 2p": 9, "the rest": 7}, "shares_of_the_highest_filled_state_percent": {"N 2p": 55, "Mn 3d": 30, "O 2p": 5, "C 2p": 4, "the rest": 6}, "shares_of_the_lowest_empty_state_percent": {"Mn 3d": 42, "C 2p": 42, "N 2p": 7, "O 2p": 5, "the rest": 2}}, "structure": {"cell": {"a": 6.226, "b": 6.582, "c": 11.727, "alpha": 79.23, "beta": 82.77, "gamma": 60.38}, "sites": [["Mn", "1a", 0, 0, 0], ["C", "2i", 0.018, 0.9569, 0.7533], ["C", "2i", 0.1428, 0.0946, 0.7168], ["C", "2i", 0.1814, 0.158, 0.5979], ["C", "2i", 0.1542, 0.2525, 0.1407], ["C", "2i", 0.1719, 0.2484, 0.2702], ["C", "2i", 0.2376, 0.1567, 0.801], ["C", "2i", 0.3122, 0.2789, 0.5611], ["C", "2i", 0.3731, 0.2776, 0.761], ["C", "2i", 0.4093, 0.3366, 0.6436], ["O", "2i", 0.0394, 0.1233, 0.3283], ["O", "2i", 0.2124, 0.1025, 0.9133], ["N", "1e", 0.5, 0.5, 0], ["N", "2i", 0.0421, 0.1018, 0.1408], ["N", "2i", 0.3266, 0.6272, 0.0529], ["H", "2i", 0.0358, 0.4293, 0.0964], ["H", "2i", 0.1077, 0.1093, 0.5351], ["H", "2i", 0.0795, 0.4223, 0.2972], ["H", "2i", 0.3409, 0.3257, 0.4692], ["H", "2i", 0.3333, 0.1805, 0.0942], ["H", "2i", 0.36, 0.1476, 0.3002], ["H", "2i", 0.4513, 0.319, 0.8252], ["H", "2i", 0.5155, 0.4285, 0.6155]], "relaxed_in": "r²SCAN+rVV10", "starting_structure": "a measured one from the Crystallography Open Database"}, "ground_state": {"method": "r²SCAN+rVV10", "program": "our DFT code", "energy_above_hull_meV_per_atom": 254, "magnetic_order": "antiferromagnetic"}, "notes_on_the_results": {"notes": ["The remaining notes are on the crystal's structure and ground state.", "Its volume ends 6% smaller than in the measured structure from which it began. The calculation leaves out thermal and zero-point expansion."]}, "run_times": {"this_property": ["Our DFT code, r²SCAN+rVV10 single point with density of states (88 atoms, 36 k-points, 270-point k-mesh for the density of states, spin-polarised): 5.2 min on 16 vCPUs (AMD EPYC)."]}}